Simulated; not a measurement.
{"step": "Ru(hfac)* → Ru(CF3C(O)CC(CF3)O)* + H*", "abbreviations": {"hfac": "hexafluoroacetylacetonate, C5HO2F6"}, "face": "Ru(0001)", "about": "Part of a network of reactions for the thermal atomic layer deposition of Ru on itself. The slab was cut from the crystal at rev-vdW-DF2's lattice (a = 2.711, c = 4.276 Å), and is 6.4 Å thick, with its lowest 50% of atoms held. In rev-vdW-DF2's tests of this slab with Cl, CO and an adatom, a finer k-mesh than the energies' moved an energy of adsorption by up to 0.01 eV (0.5%), a wider cell (where the site was the same) by 0.01 eV (0.6%), and more held layers by 0.07 eV (3.3%), where the percentages are of those energies' mean size.", "method": "Plane-wave PAW DFT in our DFT code. rev-vdW-DF2 made the structures and vibrations, from starts that learned potentials proposed, and r²SCAN+rVV10, optB88-vdW and RPBE are single points on those structures. optB88-vdW is close kin to rev-vdW-DF2, so their agreement shows little, and RPBE has no dispersion, so it binds large fragments too weakly. A star marks what is adsorbed. Each fragment is alone in its cell on a clean face, where a film that grows is crowded and rough. Energies are electronic, with no zero-point energy unless they say so. The slab is Ru100, with its lowest 50 atoms held, in a cell of 1.59 nm² by 25 Å, with a dipole correction. Its k-mesh is 2×2 shifted for structures and 3×3 shifted for energies, which are extrapolated from a Gaussian smearing of 0.2 eV. Each energy had a search for lower electronic states. rev-vdW-DF2's also tested for a magnet, and the other methods have spin only where it found one. Wavenumbers are with the slab held still, so by the reduced mass the stretch of a bond to one of its atoms is too low, by up to about half where that atom is much the lighter. Reactants and products are each at their lowest found, and apart, from runs that aren't among those timed here. Atoms count as bonded within 1.22 times the sum of their covalent radii plus 0.1 Å, and hollows of different stacking aren't told apart.", "search": "The learned potential PET-MAD began 18 scans and 40 guesses with the bonds half made, and refined the lowest, which it also tried at 24 other places. Another learned potential climbed from 32 copies of the lowest tops. DFT tried 1 of the lowest paths, and a lower one may exist. Moves between sites and conformers are taken to be faster than the step. One calculator jumped between all these structures, which is the likely cause of any warning on its trajectory's energy.", "known_errors": ["Against 15 barriers of small molecules on Ru, Rh, Ir and NiAl, derived from measurements (three are those of functionals that match molecular beams, one of them RPBE), the mean absolute error was 0.41 eV (46% of the mean size) in rev-vdW-DF2, 0.50 (55%) in r²SCAN+rVV10, 0.35 (39%) in optB88-vdW and 0.16 (18%) in RPBE. On average rev-vdW-DF2 put the 7 from the gas 0.56 eV (77%) too low, the 5 splittings on the surface 0.29 eV (31%) too low and the 3 recombinations 0.28 eV (22%) too high. In rev-vdW-DF2, 29 differences between them of over 0.2 eV (0.87 on average) were 58% off, and 86% had the right sign. So rev-vdW-DF2 missed our pass mark (0.2 eV and 25%, with differences under 50% off and 85% right in sign). RPBE met it. Trends between faces are barely tested. No measured case had a halogen, a precursor or a large ligand, or was on Mo or a silicide.", "In all 26 whole reactions that were checked against tabulated enthalpies (of metal halides, carbonyls and RuO₄), all four methods put the way from the gaseous precursor to the film too far uphill, by a mean 1.6 to 1.9 eV a molecule (47% to 57% of the mean size). Their spread doesn't show this error, and how it's shared among the steps is unknown.", "A random 162 steps were searched again on PET-MAD alone, about three times as hard and from another seed. In rev-vdW-DF2 its top was over 0.1 eV lower (about 14% of a typical barrier) in 24, and that much higher in 11. Only 10 of the lower ones were converged saddles that lead to the products, and those were at most 0.5 eV lower.", "As a test of the program alone, VASP made r²SCAN+rVV10 single points on the same structures for 1099 steps of smaller fragments without spin. Its barriers differed from our DFT code's by a mean 0.004 eV (0.6% of their mean size), and by at most 0.03."], "outcome": "The top is a saddle that was converged on DFT's forces, with a negative curvature along its mode. DFT relaxations from its two sides gave the structures before and after it. Those could stop at 0.05 eV/Å, so either may be a shelf and no true minimum.", "top_above_the_reactants_eV": {"rev-vdW-DF2": 0.37, "r²SCAN+rVV10": 0.45, "optB88-vdW": 0.48, "RPBE": 0.32, "range": "0.16 eV, 40% of their mean size (0.11 eV without RPBE)"}, "reaction_energy_eV": {"rev-vdW-DF2": -0.23, "r²SCAN+rVV10": -0.18, "optB88-vdW": -0.11, "RPBE": -0.29, "range": "0.18 eV, 89% of their mean size (0.12 eV without RPBE)", "signs": "agree"}, "rates": {"about": "By transition-state theory, at kT/h over the highest in free energy of the top and the two sides, with no tunnelling, diffusion or count of equivalent paths. Where two fragments meet, a constant is per site, and is to be multiplied by both coverages. The adsorbate's atoms vibrate harmonically on a rigid slab, with imaginary modes and those under 50 cm⁻¹ raised to that, which understates the entropy of what is loosely bound.", "°C": [200, 300, 400], "forward": {"rev-vdW-DF2_zero_point_change_to_the_top_eV": -0.17, "rev-vdW-DF2_prefactor_over_the_top_at_300_°C_per_s": "1.0e+13", "log10_rate_constant_per_s": {"rev-vdW-DF2": [10.8, 11.3, 11.6], "r²SCAN+rVV10": [10.0, 10.5, 11.0], "optB88-vdW": [9.6, 10.2, 10.7], "RPBE": [11.3, 11.6, 11.9], "range": [1.7, 1.4, 1.2], "range_without_RPBE": [1.2, 1.1, 0.9]}}, "backward": {"rev-vdW-DF2_zero_point_change_to_the_top_eV": -0.01, "rev-vdW-DF2_prefactor_over_the_top_at_300_°C_per_s": "8.6e+12", "log10_rate_constant_per_s": {"rev-vdW-DF2": [6.6, 7.8, 8.6], "r²SCAN+rVV10": [6.3, 7.5, 8.3], "optB88-vdW": [6.6, 7.7, 8.6], "RPBE": [6.4, 7.6, 8.4], "range": [0.3, 0.3, 0.3], "range_without_RPBE": [0.3, 0.3, 0.3]}}}, "in_rev-vdW-DF2": {"apart": {"Ru(hfac)*": "Ru to 3 Ru; C to 1 Ru (×3); O to 1 Ru", "Ru(CF3C(O)CC(CF3)O)*": "Ru to 4 Ru; C to 1 Ru (×2); C to 3 Ru; O to 1 Ru", "H*": "H to 3 Ru"}, "along_the_path": {"before": {"eV_against_the_top_on_the_structures_mesh": -0.27, "parting_C4–H5_Å": 1.16, "bonded": "Ru to 4 Ru; C to 1 Ru (×2); C to 2 Ru; H to 1 Ru; O to 1 Ru"}, "top": {"eV_against_the_top_on_the_structures_mesh": 0.0, "parting_C4–H5_Å": 1.58, "bonded": "Ru to 4 Ru; C to 1 Ru (×2); C to 3 Ru; H to 1 Ru; O to 1 Ru"}, "after": {"eV_against_the_top_on_the_structures_mesh": -0.61, "parting_C4–H5_Å": 2.88, "bonded": "Ru to 4 Ru; C to 1 Ru (×2); C to 3 Ru; H to 3 Ru; O to 1 Ru"}}, "at_the_top": {"bonds_to_the_slab_Å": {"Ru1–Ru(s)": [2.3, 2.36, 2.68, 3.12], "C3–Ru(s)": [2.17], "C4–Ru(s)": [2.1, 2.27, 2.53], "H5–Ru(s)": [1.68], "C6–Ru(s)": [2.23], "O7–Ru(s)": [2.01]}, "own_bonds_Å": {"Ru1–O2": 1.91, "O2–C3": 1.38, "C3–C4": 1.49, "C4–C6": 1.47, "C6–O7": 1.35, "C6–C8": 1.54, "C8–F9": 1.35, "C8–F10": 1.35, "C8–F11": 1.35, "C3–C12": 1.54, "C12–F13": 1.39, "C12–F14": 1.34, "C12–F15": 1.35}, "bader_charge_e": -1.1, "bader_charges_e": {"Ru1": 0.37, "O2": -0.94, "C3": 0.47, "C4": -0.25, "C6": 0.54, "O7": -0.98, "C8": 1.76, "F9": -0.65, "F10": -0.61, "F11": -0.63, "C12": 1.72, "F13": -0.64, "F14": -0.63, "F15": -0.61}, "work_function_eV": {"clean": 5.29, "with_it": 5.56}, "d_band_centre_of_the_bonded_atoms_when_clean_eV": -1.46, "largest_move_of_a_slab_atom_Å": 0.18, "wavenumbers_cm-1": "860i 37 48 60 67 78 93 117 128 143 168 185 206 220 238 268 296 326 377 408 433 478 501 513 532 559 579 598 642 649 675 725 759 793 973 1007 1043 1069 1083 1104 1115 1152 1188 1242 1794", "structure_Å": "Ru1 0.00 0.00 1.78; O2 -0.44 1.45 2.95; C3 -0.35 2.63 2.24; C4 -1.60 3.24 1.71; H5 -1.47 4.81 1.72; C6 -2.99 2.99 2.10; O7 -3.86 4.02 1.98; C8 -3.41 2.07 3.27; F9 -3.07 0.77 3.11; F10 -2.88 2.50 4.43; F11 -4.76 2.10 3.40; C12 0.62 3.50 3.05; F13 1.02 4.67 2.42; F14 1.75 2.83 3.35; F15 0.05 3.90 4.21; Ru(s) 0.06 -2.59 0.04; Ru(s) -1.45 -0.34 0.03; Ru(s) 1.56 -0.31 0.05; Ru(s) 0.09 2.14 0.17; Ru(s) -2.69 2.11 0.08; Ru(s) -1.30 4.51 0.08; Ru(s) -4.03 4.45 0.02"}}, "notes": ["Whatever has over nine atoms other than H is in a wider cell than the rest. Each energy is taken against its own cell's clean slab."], "run_times": ["a search for a fragment's poses with the learned potential PET-MAD (115 atoms): 988 s on 16 vCPUs (AMD EPYC).", "a search for a step's saddles with the learned potential PET-MAD (115 atoms): 1,357 s on 16 vCPUs (AMD EPYC).", "rev-vdW-DF2 search for a saddle and its ends in our DFT code, with the learned potential PET-MAD choosing the steps (115 atoms): 3,517 s on 16 vCPUs (Intel Xeon).", "rev-vdW-DF2 relaxation of a slab in our DFT code (100 atoms): 82 s on 16 vCPUs (AMD EPYC).", "rev-vdW-DF2 single point on a slab in our DFT code, with a search for lower electronic states, 3 runs (100 to 115 atoms): 47 to 1,157 s each on 16 vCPUs (AMD EPYC, Intel Xeon).", "r²SCAN+rVV10 single point on a slab in our DFT code, with a search for lower electronic states, 2 runs (100 to 115 atoms): 266 to 759 s each on 16 vCPUs (AMD EPYC, Intel Xeon).", "optB88-vdW single point on a slab in our DFT code, with a search for lower electronic states, 2 runs (100 to 115 atoms): 78 to 261 s each on 16 vCPUs (AMD EPYC, Intel Xeon).", "RPBE single point on a slab in our DFT code, with a search for lower electronic states, 2 runs (100 to 115 atoms): 54 to 77 s each on 16 vCPUs (AMD EPYC).", "searches for saddles and their ends with a learned potential, and not DFT (115 atoms): 19 s on one shared H100.", "rev-vdW-DF2 force constants of an adsorbate by finite differences in our DFT code, 3 runs (115 atoms): 1,052 to 1,283 s each on 16 vCPUs (AMD EPYC)."]}